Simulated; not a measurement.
{"formula": "CrPdP", "space_group": "P-62m", "property": "electric field gradients and quadrupole couplings", "method": {"name": "r²SCAN", "program": "dft", "known_error": "In our tests on 74 crystals, none a known magnet or with a U, 83 quadrupole couplings lay typically 10% from the measured ones, but small ones can be far off, and in four salts with nearly degenerate d orbitals Fe's Mössbauer splittings were mostly 1.6 to 3 times too large."}, "notes": ["The gradients are for atoms at rest. Vzz is the tensor's principal value of largest size. A coupling is the size of eQVzz/h, for the isotope's tabulated quadrupole moment Q (Stone, IAEA, INDC(NDS)-0833, 2021). A site's number counts its element's sites in the structure's order.", "The gradients are those of the magnetic state, whose order, uneven filling of the orbitals or slight distortion can give a site a gradient or an asymmetry that the structure's symmetry forbids. Where it makes a site's atoms differ, the largest is given. An NQR line leaves out the hyperfine field of that order, which would split it.", "The remaining notes are on the crystal's structure and ground state.", "r²SCAN can give a metal moments that are too large, or that the real one lacks, and can choose the wrong order.", "r²SCAN's large moments on Cr made several metals' volumes over 5% too large in our tests."], "caution": "Some of these results are doubtful; see the notes after them.", "structure": {"cell": {"a": 6.41, "c": 3.589}, "sites": [["Cr", "3f", 0.3949, 0, 0], ["Pd", "3g", 0.7326, 0, 0.5], ["P", "1a", 0, 0, 0], ["P", "2d", "1/3", "2/3", 0.5]], "relaxed_in": "r²SCAN", "starting_structure": "a calculated one from the Materials Project"}, "values": {"sites": {"Cr": {"Vzz_1e21_V_per_m2": -1.19, "asymmetry": 1.0, "isotope": "53Cr", "quadrupole_coupling_size_MHz": 4.31, "highest_NQR_line_MHz": 2.49}, "Pd": {"Vzz_1e21_V_per_m2": null}, "P1": {"Vzz_1e21_V_per_m2": 3.12, "asymmetry": 0.0}, "P2": {"Vzz_1e21_V_per_m2": -1.35, "asymmetry": 0.0}}}, "ground_state": {"method": "r²SCAN", "program": "dft", "energy_above_hull_meV_per_atom": 0, "magnetic_order": "ferromagnetic"}, "notes_on_the_results": {"notes": ["In 10²¹ V/m², Vzz comes out as −3.37 (asymmetry 0.32) at Pd. That isn't given as a value, since it's what is left of large parts that cancel, on which our codes have disagreed.", "By Löwdin's projections, Cr's d orbitals hold 5.01 electrons, and dxy + dx²−y² − (dxz + dyz)/2 − dz² is −0.05, with z along the axis of Vzz. These counts move charge from anions to cations, so they compare only between sites with like neighbours, and to about 0.03 electron. A positive imbalance makes Vzz more positive, but uneven p orbitals, which aren't counted, often outweigh it.", "At P1 and P2, a coarser mesh of k-points may change the gradient by up to a quarter, or by 0.04 × 10²¹ V/m² where it is small.", "Where the asymmetry is near 1, Vzz's sign and axis say little."]}, "run_times": {"this_property": ["r²SCAN single point with electric field gradients, 2 runs (9 atoms, spin-polarised): 42 s (1,800 k-points) and 53 s (3,887 k-points) on 16 vCPUs (AMD EPYC).", "r²SCAN single point (9 atoms, 896 k-points, spin-polarised): 93 s on 4 vCPUs (AMD EPYC).", "Together these used 32 vCPU-minutes."]}}